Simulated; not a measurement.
{"formula": "Cs4GaI5", "space_group": "I4", "property": "electric field gradients and quadrupole couplings", "method": {"name": "r²SCAN+rVV10", "program": "dft", "known_error": "In our tests on 74 crystals, 83 quadrupole couplings of various elements lay typically 10% from the measured ones, and within 25% four times in five, though small ones can be far off."}, "notes": ["The gradients are for atoms at rest. Vzz is the tensor's principal value of largest size. A coupling is the size of eQVzz/h, for the isotope's tabulated quadrupole moment Q (Stone, IAEA, INDC(NDS)-0833, 2021). A site's number counts its element's sites in the structure's order.", "Spin–orbit coupling is left out, which can move the gradients at and beside I. In our tests it moved some heavy elements' by next to nothing, and Bi's in Bi₂Se₃ by over half.", "The remaining notes are on the crystal's structure and ground state.", "The gap of a halide in r²SCAN+rVV10 is typically 25 to 35% too narrow, by our tests."], "caution": "Some of these results are doubtful; see the notes after them.", "structure": {"cell": {"a": 11.731, "c": 7.6}, "sites": [["Cs", "8c", 0.0914, 0.2988, 0], ["Ga", "2a", 0, 0, 0.5003], ["I", "2a", 0, 0, 0.1109], ["I", "8c", 0.0934, 0.2773, 0.501]], "relaxed_in": "r²SCAN+rVV10", "starting_structure": "a calculated one from the Alexandria database"}, "values": {"sites": {"Cs": {"Vzz_1e21_V_per_m2": -2.24, "asymmetry": 0.87, "isotope": "133Cs", "quadrupole_coupling_size_MHz": 0.185, "highest_NQR_line_MHz": 0.036}, "Ga": {"Vzz_1e21_V_per_m2": -3.92, "asymmetry": 0.0, "isotope": "69Ga", "quadrupole_coupling_size_MHz": 16.2, "highest_NQR_line_MHz": 8.1}, "I1": {"Vzz_1e21_V_per_m2": 19.8, "asymmetry": 0.0, "Vzz_axis": "along c (towards a neighbouring Ga)", "isotope": "127I", "quadrupole_coupling_size_MHz": 330, "highest_NQR_line_MHz": 99.0}, "I2": {"Vzz_1e21_V_per_m2": 7.16, "asymmetry": 0.04, "Vzz_axis": "at right angles to c (towards a neighbouring Ga)", "isotope": "127I", "quadrupole_coupling_size_MHz": 119, "highest_NQR_line_MHz": 35.7}}}, "ground_state": {"method": "r²SCAN+rVV10", "program": "dft", "energy_above_hull_meV_per_atom": 97, "magnetic_order": "none"}, "notes_on_the_results": {"notes": ["By Löwdin's projections, I1's p orbital along the axis of Vzz holds 1.66 electrons, and the two across it 1.81 each on average; I2's p orbital along the axis of Vzz holds 1.76 electrons, and the two across it 1.80 each on average. These counts move charge from anions to cations, so they compare only between sites with like neighbours, and to about 0.03 electron. In our tests an imbalance of under 0.2 electron followed the gradient poorly.", "Where the asymmetry is near 1, Vzz's sign and axis say little."]}, "run_times": {"this_property": ["r²SCAN+rVV10 single point with electric field gradients (10 atoms, 96 k-points): 55 s on 4 vCPUs (Intel Xeon).", "r²SCAN+rVV10 single point (10 atoms, 96 k-points): 85 s on 4 vCPUs (Intel Xeon).", "Together these used 9.3 vCPU-minutes."]}}